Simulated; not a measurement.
{"material": "amorphous Zr₅₁B₂₀Si₁₅P₁₄", "family": "amorphous metals", "design": {"base": "Zr", "second": "B", "second_percent": 20, "third": "P", "third_percent": 14, "fourth": "Si", "fourth_percent": 15}, "nominal_atomic_percent": {"B": 20.0, "P": 14.0, "Si": 15.0, "Zr": 51.0}, "method": "One cell of this glass, which learned potentials quenched from the melt and DFT then relaxed. One cell's values scatter about the glass's. So fast a quench leaves more disorder than a real glass has, and the composition may really crystallise or unmix. VASP then calculated the cells in r²SCAN at one k-point, without spin. A cell counts as relaxed if no force is over 0.15 eV/Å. For the moduli, our DFT code relaxed the atoms of this cell further, to a tolerance of 0.01 eV/Å, in r²SCAN at one k-point, at VASP's volume and with spin treated as in VASP. No atom moved by more than 0.02 Å. Our DFT code then relaxed the atoms again under each of six strains, at ±1%. A cell gives no moduli if an atom then moves by over 0.15 Å. One k-point is coarse for a metal, so a finer mesh could move the moduli either way. The moduli are Voigt's averages, an upper bound. Neighbours are counted within the mean of their solid-angle shells (but within 0.4 Å of the sum of their covalent radii for a pair of B or P with B, Si, P or Ge), and their means are over the atoms. The mean bond length averages each kind of bond's median. The formation energy is from the elements' crystals and molecules, whose runs had their own cutoff and k-meshes, with no correction.", "check_against_measurements": {"summary": "Against measurements on amorphous metals, this method's mean error, and its root-mean-square error in a change, were: density 3% high and 9% (31 cases); Young's modulus 9% low and 17% (58 cases, and 2 with no value). Over amorphous materials of all sorts, they were 1% high and 2% for 50 bond lengths, and 1% high and 13% for 53 coordination numbers. No formation energy or thermal conductivity was compared. Magnetisations were compared almost only for alloys rich in Fe, Co and Ni. The spins start parallel, so a dilute alloy can keep a moment here and really be no ferromagnet, as Co₄₅Y₅₅ did, with 0.12 T. Moduli for which DFT relaxed the atoms under strain, as here, weren't compared with measurements. In those that were, a learned potential proposed how the atoms shift, which relaxes them less fully, and so gives stiffer values. So this record's method is probably further below measured moduli, on average, than that comparison shows.", "properties": {"density": {"bar": "missed, with an error in a change of 9%, against a bar of 5.5% and 80% for predicting no change", "least_change_taken_as_resolved": "10%"}, "Young's modulus": {"bar": "unchecked", "least_change_taken_as_resolved": "22%"}}}, "atoms_in_the_cell": {"B": 20, "P": 14, "Si": 15, "Zr": 51}, "density_g_per_cm3": 5.555, "youngs_modulus_gpa": 127.965, "mean_coordination": 10.42, "mean_bond_length_angstrom": 2.856, "formation_energy_ev_per_atom": -0.681, "bulk_modulus_gpa": 124.239, "shear_modulus_gpa": 48.167, "failures": [], "structure_from_the_learned_potential": {"cubic_cell_side_angstrom": 11.954, "positions_angstrom": {"B": [[5.611, 2.721, 8.743], [3.459, 5.122, 10.075], [1.206, 3.937, 2.191], [1.412, 8.785, 4.42], [1.825, 11.661, 11.708], [7.904, 5.398, 9.429], [2.623, 0.517, 10.504], [5.894, 3.91, 2.823], [4.197, 9.491, 8.714], [4.297, 2.381, 7.881], [9.817, 0.574, 9.876], [4.156, 10.036, 1.792], [8.774, 8.858, 0.679], [2.369, 4.7, 3.166], [5.149, 4.136, 1.273], [6.585, 9.818, 3.926], [0.694, 6.633, 11.719], [3.059, 1.164, 4.789], [8.825, 5.762, 6.301], [11.23, 6.648, 10.792]], "P": [[8.67, 0.272, 1.816], [9.228, 7.155, 1.496], [4.766, 7.814, 7.991], [6.189, 2.173, 3.816], [8.345, 1.34, 6.924], [11.772, 5.925, 4.223], [1.755, 8.28, 11.798], [11.9, 0.65, 7.125], [1.889, 4.139, 6.882], [0.524, 6.939, 7.531], [9.066, 4.067, 5.239], [2.123, 0.648, 3.085], [6.455, 11.434, 11.23], [6.21, 7.243, 11.242]], "Si": [[4.251, 2.749, 0.113], [9.052, 8.665, 8.656], [0.331, 3.15, 10.686], [6.622, 7.774, 3.79], [8.962, 3.904, 10.107], [7.11, 11.334, 7.423], [3.659, 8.09, 1.309], [3.647, 11.432, 5.967], [11.714, 9.413, 3.283], [10.223, 10.744, 5.017], [11.819, 11.35, 0.199], [4.717, 6.776, 5.593], [11.33, 2.877, 2.4], [0.537, 10.429, 7.772], [8.229, 3.734, 0.324]], "Zr": [[10.384, 1.719, 5.364], [9.793, 11.156, 7.883], [7.077, 5.691, 1.578], [11.327, 8.295, 5.738], [4.134, 0.016, 0.307], [6.539, 1.763, 1.169], [7.759, 3.815, 7.641], [6.254, 9.211, 1.108], [1.096, 11.194, 5.058], [8.632, 3.021, 2.892], [1.25, 7.032, 2.417], [8.906, 9.471, 2.903], [10.14, 1.831, 11.911], [4.764, 11.668, 3.439], [0.315, 0.455, 9.763], [10.513, 2.442, 8.55], [7.562, 1.24, 9.556], [8.74, 7.158, 10.904], [11.018, 4.987, 0.563], [3.778, 8.849, 3.918], [1.143, 5.39, 9.462], [4.284, 4.929, 7.876], [2.502, 8.824, 7.004], [6.511, 9.471, 9.464], [11.199, 8.605, 0.662], [2.267, 10.125, 10.017], [9.169, 10.779, 11.381], [1.84, 10.311, 1.803], [7.824, 11.925, 4.517], [9.375, 6.367, 3.921], [8.338, 8.834, 5.933], [4.376, 5.932, 2.898], [2.066, 6.241, 5.303], [3.855, 7.381, 10.342], [11.083, 0.149, 2.714], [10.044, 6.025, 8.536], [11.292, 4.707, 6.349], [2.323, 1.605, 7.083], [3.703, 2.672, 2.63], [3.028, 2.758, 9.821], [5.687, 1.454, 6.32], [7.071, 6.776, 7.827], [6.769, 5.09, 4.88], [5.978, 4.513, 10.649], [4.549, 0.001, 8.768], [5.544, 9.618, 6.228], [1.38, 1.788, 0.779], [1.18, 2.888, 4.425], [11.68, 8.526, 9.447], [2.596, 4.91, 0.404], [4.006, 3.789, 5.173]]}}, "structure_relaxed_by_dft": {"cubic_cell_side_angstrom": 11.961, "positions_angstrom": {"B": [[5.653, 2.793, 8.83], [3.465, 5.125, 10.064], [1.214, 3.926, 2.149], [1.422, 8.782, 4.386], [1.814, 11.676, 11.669], [7.894, 5.451, 9.435], [2.669, 0.414, 10.393], [5.947, 3.924, 2.795], [4.19, 9.42, 8.842], [4.328, 2.359, 8.031], [9.784, 0.516, 9.847], [4.148, 10.065, 1.771], [8.784, 8.862, 0.706], [2.366, 4.734, 3.145], [5.181, 4.177, 1.255], [6.567, 9.839, 3.937], [0.688, 6.609, 11.77], [3.076, 1.223, 4.848], [8.835, 5.618, 6.339], [11.234, 6.688, 10.783]], "P": [[8.7, 0.272, 1.816], [9.329, 7.139, 1.523], [4.843, 7.788, 8.023], [6.179, 2.179, 3.836], [8.315, 1.343, 6.912], [11.76, 5.898, 4.164], [1.762, 8.252, 11.811], [0.018, 0.694, 7.162], [1.913, 4.191, 6.772], [0.51, 6.936, 7.499], [9.03, 3.964, 5.261], [2.117, 0.681, 3.125], [6.418, 11.409, 11.193], [6.195, 7.283, 11.382]], "Si": [[4.314, 2.754, 0.127], [9.057, 8.671, 8.618], [0.3, 3.146, 10.634], [6.609, 7.774, 3.839], [8.925, 3.914, 10.127], [7.112, 11.314, 7.439], [3.64, 8.121, 1.316], [3.651, 11.477, 6.011], [11.716, 9.443, 3.285], [10.264, 10.784, 4.986], [11.816, 11.361, 0.221], [4.67, 6.714, 5.584], [11.325, 2.874, 2.352], [0.563, 10.433, 7.745], [8.202, 3.705, 0.348]], "Zr": [[10.408, 1.66, 5.382], [9.827, 11.166, 7.803], [7.145, 5.734, 1.611], [11.327, 8.31, 5.715], [4.146, 0.055, 0.286], [6.564, 1.702, 1.2], [7.691, 3.816, 7.701], [6.259, 9.298, 1.133], [1.104, 11.208, 5.085], [8.646, 2.976, 2.887], [1.256, 7.048, 2.376], [8.921, 9.44, 2.945], [10.129, 1.85, 11.885], [4.719, 11.67, 3.431], [0.275, 0.43, 9.771], [10.424, 2.422, 8.508], [7.55, 1.215, 9.545], [8.75, 7.184, 10.907], [11.032, 5.004, 0.595], [3.798, 8.842, 3.917], [1.132, 5.411, 9.485], [4.272, 4.901, 7.857], [2.529, 8.775, 7.031], [6.552, 9.433, 9.464], [11.223, 8.637, 0.609], [2.201, 10.044, 10.005], [9.153, 10.792, 11.408], [1.847, 10.358, 1.816], [7.81, 11.935, 4.476], [9.325, 6.394, 4.012], [8.335, 8.952, 5.929], [4.375, 5.956, 2.858], [2.029, 6.303, 5.255], [3.861, 7.367, 10.379], [11.1, 0.185, 2.722], [10.074, 6.03, 8.509], [11.292, 4.69, 6.299], [2.367, 1.737, 7.12], [3.721, 2.693, 2.624], [3.033, 2.748, 9.921], [5.65, 1.454, 6.36], [7.165, 6.802, 7.71], [6.768, 5.03, 4.873], [6.007, 4.583, 10.709], [4.556, 11.858, 8.854], [5.53, 9.627, 6.222], [1.338, 1.779, 0.788], [1.178, 2.894, 4.389], [11.65, 8.536, 9.381], [2.597, 4.908, 0.418], [4.013, 3.85, 5.115]]}}, "run_times": ["tight r²SCAN relaxation in our DFT code, 6 runs (100 atoms): 18 to 51 s each on 16 vCPUs (AMD EPYC, Intel Xeon).", "r²SCAN relaxations in our DFT code at a strain of each sign, 18 runs (100 atoms): 26 to 91 s each on 16 vCPUs (AMD EPYC, Intel Xeon)."]}